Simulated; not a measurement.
{"material": "Hf0.5Zr0.5O2 with Pb on 6.25% of the cation sites and compensating vacancies on 3.12% of the O sites, stress-free", "series": ["Hf0.5Zr0.5O2 with 2 X on cation sites and 2 anion vacancies, in a cell of 32 formula units, stress-free: the element X changes", "Hf0.5Zr0.5O2 with n Pb on cation sites and n anion vacancies, in a cell of 32 formula units, stress-free: the number n changes", "Fluorite oxides with 2 Pb on cation sites and 2 anion vacancies, in a cell of 32 formula units, stress-free: the host changes"], "method": "Plane-wave PAW DFT in our DFT code, with static nuclei, in a neutral periodic cell of 32 formula units, Hf15Zr15Pb2O62. Structures were searched with the learned potential PET-MAD, which also proposed the steps, and relaxed on r²SCAN+rVV10's forces at the k-point (¼, ¼, ¼). Values in r²SCAN, PBEsol and LDA are each relaxed again in that functional, on its own lattice, and HSE06's are single points on the r²SCAN+rVV10 structures. Energies, gaps and charges are taken on four k-points that include Γ, after a search for lower electronic states, which also tries spin in the main method, and in the others if the gap is narrow. A gap is between the last filled and the first empty level there, a defect's included. The smooth cutoff is centred at 570 eV, or 510 eV in HSE06. The cell's edges are free and its angles held. The polar phase's long axis is a, its polar and spacer layers alternate along b, and its polar axis is c. Space groups are those of the pure oxides. The starting state was tested for a plateau by relaxing its atoms further, towards 0.001 eV/Å, and then its cell if they moved, and any fall of over 0.5 meV per formula unit was kept. The reversed states and any minimum on a route weren't tested so. The cations are in one fixed quasi-random arrangement. Coordinations are Hoppe's effective ones, with their weighted bond lengths. The dopants' and vacancies' sites aren't searched again in the reversed state, so it can differ in energy. Uniform reversal is a climbing elastic band on which the rows of anions along c are held in step, as is the ions' net shift along a and b. The atoms are otherwise free. A barrier is its top over the starting state. That top wasn't tested for a second unstable direction, so a lower way may lie beside it. The polarisation is half the charge that a reversal moves along c, by Berry phases. Those phases, and the images' and the reversed state's energies, are at (¼, ¼, ¼). The steepest slope is the field along c at which the band's own path would run downhill throughout. Nothing is relaxed in a field, so it only estimates the intrinsic coercive field. Real films switch by nuclei and moving walls, at lower fields. The free path holds no atoms, and its barrier depends on the cell's size. It was searched with PET-MAD, on which its way between the saddles rests. The other methods have only the saddle that is highest in the main one.", "known_errors": ["The checks against measurements give mean differences, for r²SCAN+rVV10 unless another method is named. Our marks were set beforehand. A value's is in brackets, and changes between compositions or stresses have to be within 50% of their size, with 80% going the right way.", "The polarisation by the tetragonal route, against spontaneous ones inferred from Y-doped HfO2 films: 12% off on 3 values (mark 20%). This met our marks.", "That polarisation, against √3 times the remanent one of (111) HfO2 films with Ce, Y or Zr: 2.1 times as large on 5 values (mark 20%); the changes are 46% off; 2 of 2 go the right way. This missed our marks. A remanent value counts only the part of a film that is polar and switches.", "The steepest slope of a uniform reversal's energy against its polarisation, on the route where it's least, against the coercive fields along c of (111) HfO2 films with Ce, Y or Zr: 7.7 times as large on 5 values (mark 50%). This missed our marks. Films switch by nuclei and moving walls.", "Barriers have no measured values. Other dopants weren't checked, nor the effects of vacancies or strain.", "VASP's r²SCAN+rVV10 differs by 4% on 22 barriers (of 74 meV per formula unit on average).", "In undoped crystals, on 24 barriers (of 106 meV per formula unit on average), the differences from the RPA are 5% for r²SCAN+rVV10, 7% for r²SCAN, 5% for PBEsol, 9% for LDA and 12% for HSE06.", "The free path is searched twice, the second time harder, and the lower sound one is kept. ", "Our DFT code warns that the Berry phases' mesh is coarse, but 2×2×4 k-points changed 15 polarisations by 0.3% at most.", "Another quasi-random arrangement of the dopants changed 48 uniform barriers by 11% on average, and 37 meV per formula unit at most."], "starting_state": {"r²SCAN+rVV10": {"a_b_c_A": [5.282, 5.029, 5.098], "volume_per_cation_site_A3": 33.86, "by_element": {"Pb": {"coordination": 5.6, "bond_A": 2.424, "bader_charge_e": 1.36}, "Hf": {"coordination": 6.6, "bond_A": 2.126, "bader_charge_e": 2.72}, "Zr": {"coordination": 6.5, "bond_A": 2.14, "bader_charge_e": 2.68}, "O": {"coordination": 3.3, "bond_A": 2.135, "bader_charge_e": -1.35}}, "mean_anion_shifts_from_fluorite_A": {"tetragonal_along_a": 0.355, "polar_along_c": 0.283, "antipolar_along_c": 0.289}}, "gap_eV": {"r²SCAN+rVV10": 3.27, "HSE06": 4.01}}, "uniform_reversal": {"by the tetragonal structure": {"motion": "The threefold oxygens go back through their fluorite sites, and the same layers end polar.", "no_band_to_a_reversed_state": "In r²SCAN+rVV10 the reversed state relaxed to a structure nearer to the tetragonal phase. It ended 0.36 Å rms from the pure tetragonal phase, with 4 atoms over 0.7 Å from its sites, and 16% of the way to the antipolar phase.", "r²SCAN+rVV10": {"tetragonal_minimum": "a distorted one, in which only 53% of the Hf and Zr that could have eight bonds keep them", "anions'_mean_travel_against_the_cations_A": 0.231, "effective_charge_of_an_anion_over_that_travel_e": -1.93, "images": {"charge_switched_uC_per_cm2": [0.0, 5.5, 11.4, 18.4, 25.5, 31.2, 41.0], "energy_meV_per_formula_unit": [0.0, 6.3, 20.1, 33.0, 40.3, 42.4, 39.4], "largest_force_left_eV_per_A": 0.04}}, "top": {"r²SCAN+rVV10": {"a_b_c_A": [5.227, 5.084, 5.1], "volume_per_cation_site_A3": 33.88, "by_element": {"Pb": {"coordination": 5.8, "bond_A": 2.409, "bader_charge_e": 1.37}, "Hf": {"coordination": 6.3, "bond_A": 2.117, "bader_charge_e": 2.72}, "Zr": {"coordination": 6.5, "bond_A": 2.147, "bader_charge_e": 2.69}, "O": {"coordination": 3.2, "bond_A": 2.137, "bader_charge_e": -1.35}}, "mean_anion_shifts_from_fluorite_A": {"tetragonal_along_a": 0.293, "polar_along_c": 0.106, "antipolar_along_c": 0.09}}, "gap_eV": {"r²SCAN+rVV10": 3.66, "HSE06": 4.43}}}, "with the layers changing roles": {"motion": "The spacer layers turn polar as the polar ones turn into spacers. Halfway is the Pbcn structure, or the tetragonal one where the antipolar shift vanishes.", "barrier_meV_per_formula_unit": {"r²SCAN+rVV10": 70.9, "r²SCAN": 66.6, "PBEsol": 65.7, "LDA": 66.1, "HSE06": 63.4}, "polarisation_uC_per_cm2": {"r²SCAN+rVV10": 45.1, "r²SCAN": 42.1, "PBEsol": 44.9, "LDA": 47.5}, "steepest_slope_as_a_field_there_and_back_MV_per_cm": {"r²SCAN+rVV10": [11.1, 3.7], "r²SCAN": [10.5, 3.7], "PBEsol": [10.5, 3.2], "LDA": [10.6, 2.1]}, "reversed_state's_energy_meV_per_formula_unit": {"r²SCAN+rVV10": 57.8, "r²SCAN": 53.1, "PBEsol": 54.2, "LDA": 58.8}, "antipolar_shift_near_halfway_A": {"r²SCAN+rVV10": 0.06, "r²SCAN": 0.06, "PBEsol": 0.06, "LDA": 0.04}, "r²SCAN+rVV10": {"anions'_mean_travel_against_the_cations_A": 0.503, "effective_charge_of_an_anion_over_that_travel_e": -1.96, "images": {"charge_switched_uC_per_cm2": [0.0, 2.9, 6.1, 7.8, 10.3, 14.3, 19.9, 28.3, 37.5, 48.2, 58.2, 65.5, 72.2, 78.2, 83.9, 90.2], "energy_meV_per_formula_unit": [0.0, 1.4, 6.1, 9.6, 15.0, 24.5, 36.3, 48.2, 55.1, 60.4, 67.6, 70.7, 68.5, 63.9, 60.1, 57.8], "largest_force_left_eV_per_A": 0.07}}, "top": {"r²SCAN+rVV10": {"a_b_c_A": [5.244, 5.094, 5.106], "volume_per_cation_site_A3": 34.1, "by_element": {"Pb": {"coordination": 6.2, "bond_A": 2.421, "bader_charge_e": 1.38}, "Hf": {"coordination": 6.2, "bond_A": 2.116, "bader_charge_e": 2.73}, "Zr": {"coordination": 6.3, "bond_A": 2.136, "bader_charge_e": 2.69}, "O": {"coordination": 3.2, "bond_A": 2.133, "bader_charge_e": -1.35}}, "mean_anion_shifts_from_fluorite_A": {"tetragonal_along_a": 0.3, "polar_along_c": -0.076, "antipolar_along_c": 0.124}}, "gap_eV": {"r²SCAN+rVV10": 3.4, "HSE06": 4.15}}}, "across the cation planes": {"motion": "The threefold oxygens go on through a plane of cations, by the Pbcm structure. That moves charge the opposite way to the other two routes.", "barrier_meV_per_formula_unit": {"r²SCAN+rVV10": 130.4, "r²SCAN": 141.7, "PBEsol": 131.7, "LDA": 127.1, "HSE06": 157.8}, "polarisation_uC_per_cm2": {"r²SCAN+rVV10": 63.5, "r²SCAN": 65.0, "PBEsol": 63.4, "LDA": 63.1}, "steepest_slope_as_a_field_there_and_back_MV_per_cm": {"r²SCAN+rVV10": [14.9, 14.8], "r²SCAN": [15.9, 15.9], "PBEsol": [15.6, 15.6], "LDA": [16.4, 16.2]}, "reversed_state's_energy_meV_per_formula_unit": {"r²SCAN+rVV10": 1.4, "r²SCAN": 1.4, "PBEsol": 1.1, "LDA": 1.0}, "r²SCAN+rVV10": {"anions'_mean_travel_against_the_cations_A": 0.664, "effective_charge_of_an_anion_over_that_travel_e": -2.09, "images": {"charge_switched_uC_per_cm2": [0.0, 7.6, 18.1, 31.3, 46.7, 63.7, 80.7, 95.7, 108.9, 119.3, 126.9], "energy_meV_per_formula_unit": [0.0, 7.5, 33.2, 74.5, 114.1, 130.3, 113.7, 74.8, 33.9, 9.0, 1.4], "largest_force_left_eV_per_A": 0.05}}, "top": {"r²SCAN+rVV10": {"a_b_c_A": [5.3, 4.976, 5.025], "volume_per_cation_site_A3": 33.13, "by_element": {"Pb": {"coordination": 5.2, "bond_A": 2.41, "bader_charge_e": 1.36}, "Hf": {"coordination": 6.0, "bond_A": 2.108, "bader_charge_e": 2.71}, "Zr": {"coordination": 6.1, "bond_A": 2.126, "bader_charge_e": 2.67}, "O": {"coordination": 3.0, "bond_A": 2.111, "bader_charge_e": -1.34}}, "mean_anion_shifts_from_fluorite_A": {"tetragonal_along_a": 0.354, "polar_along_c": 0.607, "antipolar_along_c": 0.608}}, "gap_eV": {"r²SCAN+rVV10": 3.35, "HSE06": 4.09}}}}, "easiest_uniform_route": {"r²SCAN+rVV10": "with the layers changing roles", "r²SCAN": "with the layers changing roles", "PBEsol": "with the layers changing roles", "HSE06": "with the layers changing roles"}, "lowest_free_path_found": {"search": "PET-MAD relaxed 8 paths, towards 2 reversed states. The one that was kept, by its r²SCAN+rVV10 top, began as the route across the cation planes, taken by single rows of oxygen. It has 6 high summits in PET-MAD, of which r²SCAN+rVV10 refined 1.", "barrier_meV_per_formula_unit": {"r²SCAN+rVV10": 29.2, "r²SCAN": 34.8, "PBEsol": 30.0, "LDA": 27.5, "HSE06": 41.2}, "PET-MAD": {"deepest_well_on_the_way_under_both_polar_states_meV_per_formula_unit": 14}, "r²SCAN+rVV10": {"barrier_eV_per_cell": 0.93, "barrier_over_the_lowest_uniform_one": 0.41, "rows_of_oxygen_at_the_top": {"under a fifth of the way": 1, "on their way": 3, "over four fifths of the way": 4}}, "top": {"r²SCAN+rVV10": {"a_b_c_A": [5.263, 4.991, 5.101], "volume_per_cation_site_A3": 33.5, "by_element": {"Pb": {"coordination": 5.6, "bond_A": 2.435, "bader_charge_e": 1.36}, "Hf": {"coordination": 6.5, "bond_A": 2.121, "bader_charge_e": 2.71}, "Zr": {"coordination": 6.6, "bond_A": 2.145, "bader_charge_e": 2.68}, "O": {"coordination": 3.3, "bond_A": 2.134, "bader_charge_e": -1.35}}, "mean_anion_shifts_from_fluorite_A": {"tetragonal_along_a": 0.337, "polar_along_c": 0.741, "antipolar_along_c": 0.733}}, "gap_eV": {"r²SCAN+rVV10": 3.4, "HSE06": 4.16}}}, "changes": {"from": "Hf0.5Zr0.5O2, stress-free", "the barrier to uniform reversal with the layers changing roles, in meV per formula unit": "Not compared, as the two cases' bands pass by different structures halfway.", "the barrier to uniform reversal across the cation planes, in meV per formula unit": {"r²SCAN+rVV10": -17.8, "r²SCAN": -20.1, "PBEsol": -20.7, "LDA": -21.2, "HSE06": -23.7, "methods_agree_on_the_sign": "yes"}, "the barrier on the lowest free path found, in meV per formula unit": {"r²SCAN+rVV10": -27.6, "PBEsol": -26.3, "LDA": -28.4, "methods_agree_on_the_sign": "yes"}, "the polarisation that reverses across the cation planes, in μC/cm²": {"r²SCAN+rVV10": -3.8, "r²SCAN": -3.5, "PBEsol": -3.6, "LDA": -3.6, "methods_agree_on_the_sign": "yes"}}, "r²SCAN+rVV10_structure_at_the_top_with_the_layers_changing_roles": {"cell_A": [[10.489, 0.0, 0.0], [0.0, 10.188, 0.0], [0.0, 0.0, 10.212]], "fractional_positions": {"Pb": "0.9918 0.9812 0.0123; 0.2592 0.4863 0.2569", "Hf": "0.0079 0.0029 0.5304; 0.9943 0.2681 0.7795; 0.0154 0.4912 0.5169; 0.9855 0.7563 0.2828; 0.2601 0.2605 0.5256; 0.2593 0.7543 0.5187; 0.4935 0.2466 0.2804; 0.4906 0.2640 0.7791; 0.5084 0.5210 0.0136; 0.5092 0.4964 0.5269; 0.4956 0.7592 0.2821; 0.7476 0.0200 0.7626; 0.7489 0.2508 0.0185; 0.7610 0.2661 0.5303; 0.7509 0.7542 0.0318", "Zr": "0.9799 0.2478 0.2724; 0.0095 0.5036 0.0293; 0.0142 0.7377 0.7523; 0.2305 0.9963 0.2793; 0.2493 0.0000 0.7646; 0.2327 0.2288 0.0086; 0.2462 0.5003 0.7818; 0.2656 0.7639 0.0313; 0.5013 0.0157 0.0272; 0.5043 0.0004 0.5281; 0.4971 0.7512 0.7634; 0.7395 0.0067 0.2712; 0.7356 0.5017 0.2770; 0.7543 0.5148 0.7794; 0.7609 0.7628 0.5286", "O": "0.1446 0.1059 0.1329; 0.0745 0.1071 0.3755; 0.1652 0.1127 0.6198; 0.1091 0.1291 0.8730; 0.0846 0.3528 0.1369; 0.1371 0.3594 0.4078; 0.1098 0.3737 0.6522; 0.1453 0.3708 0.8973; 0.1647 0.6083 0.0961; 0.0861 0.6155 0.3788; 0.1581 0.6243 0.6328; 0.0881 0.5998 0.8645; 0.1136 0.8495 0.1587; 0.1413 0.8693 0.4052; 0.1104 0.8762 0.6450; 0.1681 0.8569 0.8816; 0.3951 0.1730 0.1231; 0.3316 0.1423 0.3763; 0.4110 0.1394 0.6370; 0.3532 0.1274 0.8819; 0.4066 0.3697 0.4166; 0.3575 0.3832 0.6576; 0.3934 0.3819 0.9138; 0.4165 0.6577 0.1273; 0.3444 0.6492 0.3801; 0.4077 0.6340 0.6304; 0.3560 0.6337 0.8839; 0.3550 0.9094 0.1461; 0.3935 0.8882 0.4009; 0.3606 0.8785 0.6479; 0.4251 0.8802 0.9003; 0.6391 0.1381 0.1425; 0.5817 0.1040 0.3782; 0.6565 0.1273 0.6261; 0.6009 0.1405 0.8883; 0.5559 0.3959 0.1606; 0.6474 0.3652 0.4002; 0.6089 0.3783 0.6557; 0.6483 0.3956 0.9069; 0.6562 0.6201 0.1327; 0.5841 0.6103 0.3807; 0.6572 0.6267 0.6364; 0.6095 0.6438 0.8887; 0.5980 0.8807 0.1460; 0.6448 0.8655 0.3977; 0.6119 0.8826 0.6543; 0.6968 0.9053 0.9118; 0.8810 0.1313 0.1386; 0.8280 0.1442 0.3871; 0.9110 0.1440 0.6347; 0.8463 0.1539 0.8746; 0.8288 0.3786 0.1494; 0.8926 0.3887 0.3992; 0.8597 0.3904 0.6528; 0.8950 0.3981 0.8975; 0.9078 0.6353 0.1355; 0.8298 0.6468 0.3794; 0.9095 0.6359 0.6216; 0.8527 0.6719 0.8768; 0.8430 0.8686 0.1660; 0.8944 0.8879 0.4104; 0.8648 0.8873 0.6679"}}, "run_times": ["tighter r²SCAN+rVV10 relaxations of the phases in our DFT code, 13 runs (94 atoms): 63 to 174 s each on 8 vCPUs (AMD EPYC, Intel Xeon).", "one route's r²SCAN+rVV10 relaxations and elastic bands in our DFT code, with starts and steps from PET-MAD, 3 runs (94 atoms): 815 to 1,982 s each on 8 vCPUs (AMD EPYC).", "a search for paths with PET-MAD, and its r²SCAN+rVV10 saddles in our DFT code, 2 runs (94 atoms): 832 to 1,663 s each on 16 vCPUs (AMD EPYC).", "r²SCAN+rVV10 single points in our DFT code, with a search for lower electronic states and Bader charges (94 atoms): 1,140 s on 16 vCPUs (AMD EPYC).", "the phases, bands and saddle relaxed again in r²SCAN, in our DFT code, with steps from PET-MAD (94 atoms): 1,688 s on 8 vCPUs (AMD EPYC).", "tighter r²SCAN relaxations of the phases in our DFT code (94 atoms): 343 s on 8 vCPUs (AMD EPYC).", "r²SCAN single points in our DFT code, with a search for lower electronic states (94 atoms): 475 s on 16 vCPUs (AMD EPYC).", "the phases, bands and saddle relaxed again in PBEsol, in our DFT code, with steps from PET-MAD (94 atoms): 978 s on 8 vCPUs (AMD EPYC).", "tighter PBEsol relaxations of the phases in our DFT code (94 atoms): 165 s on 8 vCPUs (AMD EPYC).", "PBEsol single points in our DFT code, with a search for lower electronic states (94 atoms): 110 s on 16 vCPUs (AMD EPYC).", "the phases, bands and saddle relaxed again in LDA, in our DFT code, with steps from PET-MAD (94 atoms): 1,942 s on 8 vCPUs (AMD EPYC).", "tighter LDA relaxations of the phases in our DFT code (94 atoms): 585 s on 8 vCPUs (Intel Xeon).", "LDA single points in our DFT code, with a search for lower electronic states (94 atoms): 132 s on 16 vCPUs (AMD EPYC).", "HSE06 single points in our DFT code, with a search for lower electronic states (94 atoms): 76 s on one H200.", "r²SCAN+rVV10 single points in our DFT code, with a search for lower electronic states and Berry phases (94 atoms): 1,305 s on 16 vCPUs (AMD EPYC).", "r²SCAN single points in our DFT code, with a search for lower electronic states and Berry phases (94 atoms): 1,182 s on 16 vCPUs (AMD EPYC).", "PBEsol single points in our DFT code, with a search for lower electronic states and Berry phases (94 atoms): 227 s on 16 vCPUs (AMD EPYC).", "LDA single points in our DFT code, with a search for lower electronic states and Berry phases (94 atoms): 305 s on 16 vCPUs (AMD EPYC).", "r²SCAN+rVV10 single points in our DFT code, with a search for lower electronic states, 2 runs (94 atoms): 159 to 201 s each on 16 vCPUs (AMD EPYC).", "HSE06 single points in our DFT code, with a search for lower electronic states (94 atoms): 14 s on one H100."]}